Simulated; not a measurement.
{"formula": "SmPS", "space_group": "Pnma", "property": "band gap", "method": {"name": "HSE06, without phonons or spin–orbit coupling", "program": "our DFT code", "known_error": "In our tests on six semiconductors with 4f electrons in the core, HSE06's gap was narrower than the measured one, mostly an edge of absorption, by 0.35 eV on average and by up to 0.6."}, "notes": ["HSE06's band edges were sought on its k-mesh, at points where the ground state's bands lie at or near their edges, and where its own levels pointed to a narrower gap. So a place that symmetry doesn't fix is usually taken from those bands, and is only rough.", "Real 4f levels can lie within the gap, and absorb light below it.", "Coordinates of k are in the reciprocal axes of the conventional cell.", "The remaining notes are on the crystal's structure and ground state.", "Sm is calculated as trivalent, with its 4f electrons held in the core, so their moment and levels are left out. Its PAW file is pslibrary's, regenerated with an added f projector that was set by agreement with VASP.", "Sm's empty 4f level may really lie below the conduction band, and narrow the gap."], "caution": "The crystal's structure or ground state is in some doubt; see the notes after the results.", "values": {"band_gap_eV": 0.84, "gap_type": "indirect", "valence_top_at": "near k = (0.33, 0, 0)", "conduction_bottom_at": "Γ", "least_direct_gap_eV": 1.15, "least_direct_gap_at": "zone-boundary point k = (0.5, 0, 0)"}, "structure": {"cell": {"a": 5.498, "b": 5.44, "c": 16.996}, "sites": [["Sm", "4c", 0.0151, 0.25, 0.1475], ["Sm", "4c", 0.4839, 0.25, 0.8623], ["P", "8d", 0.1988, 0.5424, 0.9972], ["S", "4c", 0.0112, 0.25, 0.3169], ["S", "4c", 0.4852, 0.25, 0.6892]], "relaxed_in": "r²SCAN", "starting_structure": "a calculated one from the Materials Project"}, "ground_state": {"method": "r²SCAN", "program": "our DFT code", "energy_above_hull_meV_per_atom": 0, "band_gap_eV": 0.57, "magnetic_order_without_4f_moments": "none"}, "notes_on_the_results": {"notes": ["The remaining notes are on the crystal's structure and ground state.", "Learned potentials relaxed some other structures of this formula and put them higher, and DFT didn't calculate them, so one may still be lower."]}, "run_times": {"this_property": ["Our DFT code, HSE06 single point with band energies (24 atoms, 36 k-points, bands at 6 k-points): 5.4 min on 32 vCPUs (AMD EPYC)."]}}